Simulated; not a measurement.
{"formula": "LaPd2Si3", "space_group": "I4/mmm", "property": "relaxed structure and formation energy", "method": {"name": "r²SCAN", "program": "dft", "known_error": "On alloys and other crystals with few anions or none in our tests, it missed measured formation enthalpies by 0.05 eV per atom and volumes by 1.5% on average. Its competing phases and elements may have used any of our builds. Put on one zero, their energies agreed within 0.13 meV per atom in nine of ten, but about one magnetic run in fifty ended in another state."}, "notes": ["A learned potential took the relaxation's first steps, and DFT finished it. No distortion of lower symmetry was looked for, except any that an order of spins or orbitals brings, so the crystal may be unstable against one.", "The hull is built from a list of measured and predicted phases of these elements, in the same method. Most of those were relaxed by a learned potential and then loosely by DFT, which in a few left the potential's cell as it was.", "In our tests the cohesive energies of 22 transition metals missed by 0.4 eV per atom on average, and a compound carries its elements' errors in proportion.", "The states at the Fermi level are averaged over about 0.1 eV.", "A label such as Pd1 counts that element's sites, in the structure's order.", "The formation energy is relative to double hcp La, fcc Pd (ferromagnetic in r²SCAN, unlike the real metal; the moments lower that metal by about 10 meV per Pd atom) and diamond Si.", "Our list of phases has no other structure of this formula, so none was compared."], "values": {"formation_energy_eV_per_atom": -0.714, "energy_above_hull_meV_per_atom": 99, "cohesive_energy_eV_per_atom": 5.07, "band_gap_eV": 0.0, "states_at_fermi_level_per_eV_per_atom": 0.47, "unenhanced_sommerfeld_coefficient_mJ_per_K2_per_mol_of_atoms": 1.11, "density_g_per_cm3": 6.56, "volume_Å3_per_atom": 18.4, "magnetic_order": "none", "dimensions_of_bonding": 3, "is_polar": false, "nearest_neighbours_Å": {"Si–Si": 2.33, "Pd–Si": 2.42, "La–Si": 3.21}, "neighbours": {"La": "8 Si (4 at 3.21 and 4 at 3.29 Å) and 8 Pd (4 at 3.25 and 4 at 3.31 Å) [1 more Si at 3.89 Å]", "Pd1": "4 Si at 2.49 Å, 4 Pd at 2.97 Å and 4 La at 3.31 Å", "Pd2": "5 Si (4 at 2.42 and 1 at 2.54 Å) and 4 La at 3.25 Å", "Si1": "5 Pd (4 at 2.49 and 1 at 2.54 Å) and 4 La at 3.21 Å", "Si2": "1 Si at 2.33 Å, 2 Pd at 2.42 Å and 2 La at 3.29 Å [4 more Si at 2.97 Å]"}, "lowest_mixture_of_other_formulas": [{"formula": "La2Pd3Si5", "space_group": "Ibam", "share_of_atoms": 0.741, "formation_energy_eV_per_atom": -0.872, "structure_is_by_analogy": true}, {"formula": "LaPd6Si6", "space_group": "Ibam", "share_of_atoms": 0.241, "formation_energy_eV_per_atom": -0.693, "structure_is_by_analogy": true}, {"formula": "Si", "share_of_atoms": 0.018}], "energy_above_that_mixture_meV_per_atom": 99}, "structure": {"cell": {"a": 4.203, "c": 24.997}, "sites": [["La", "4e", 0, 0, 0.1478], ["Pd", "4d", 0, 0.5, 0.25], ["Pd", "4e", 0, 0, 0.405], ["Si", "4e", 0, 0, 0.3035], ["Si", "8g", 0, 0.5, 0.0467]], "relaxed_in": "r²SCAN", "before_relaxation": {"source": "a calculated one from the Alexandria database", "space_group": "I4/mmm", "cell": {"a": 4.223, "c": 25.016}, "sites": [["La", "4e", 0, 0, 0.1474], ["Pd", "4d", 0, 0.5, 0.25], ["Pd", "4e", 0, 0, 0.4043], ["Si", "4e", 0, 0, 0.3035], ["Si", "8g", 0, 0.5, 0.0468]]}}, "notes_on_the_results": {"notes": ["No lower state came from starting with parallel or opposed spins."]}, "run_times": {"relaxation_and_ground_state": ["The learned potential PET-MAD, first guess at the structure, which DFT may not use (12 atoms): 9 s on 4 vCPUs (AMD EPYC).", "r²SCAN single point, 8 runs (12 atoms): from 12 s (200 k-points, light settings) to 25 s (144 k-points, spin-polarised, light settings) on 4 vCPUs (Intel Xeon), summing to 2.5 min.", "r²SCAN single point, 3 runs (24 atoms, spin-polarised, light settings): from 23 s (100 k-points) to 38 s (72 k-points) on 16 vCPUs (Intel Xeon), summing to 94 s.", "r²SCAN relaxation (12 atoms, 243 k-points, 4 steps): 5 s on 16 vCPUs (AMD EPYC).", "r²SCAN single point with band energies (12 atoms, 200 k-points, bands at 106 k-points): 10 s on 16 vCPUs (Intel Xeon).", "Together these used 40 vCPU-minutes."]}}